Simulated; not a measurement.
{"material": "amorphous SiO₂/largely crystalline HfO₂ with an oxide layer of Sc, at 3.6×10¹⁴ cations/cm²", "family": "thinner and thicker dipole layers between amorphous silica and largely crystalline hafnia", "design": {"dopant": "Sc", "codopant": null, "share": 50, "cations": 4}, "added_cations_1e14_per_cm2": {"Sc": 3.63}, "method": "Learned potentials made this structure. NEP89 quenched the two films, and PET-MAD relaxed them, and then, with every mass set to 25 u, melted the middle of the stack at 5000 K, held it at 3200 K for 4.5 ps, cooled it to 1400 K in 9 ps and then to 100 K, and relaxed it. r²SCAN at 500 eV (PAW, Γ point, dipole correction) then relaxed it for up to 12 steps, towards 0.12 eV/Å. Atoms tagged 0 stayed where the potentials put them, and those tagged 2 moved as one body. The undoped stacks' and crystalline oxides' values were calculated beforehand in the DFT code, with the same PAW files. A threshold shift is the vacuum step of a blank, which is the same stack with a layer of HfO₂, less this stack's. The blank's layer has as many cations as this one. What HSE06 adds to the blank is taken from a blank with eight. No cell was tested for whether bonds still join the silica to the hafnia.", "check_against_measurements": "At this dose the method failed its check. With La, Al and Y, mean shifts from the blank were 0.165 V off, where predicting no shift gives 0.166, though the three came out in the measured order. From the stack with no layer, which wasn't the check's zero, they were 0.05 V off. The measured values were interpolated or scaled from other doses, and the other elements and quantities are unchecked at this one. Measured with Sc alone, in other stacks: −0.05 V for a whole film of its oxide, with fixed charge taken out (Adachi et al., ECS Transactions 11(4), 157, 2007).", "limits": "There is no silicon channel, gate metal or fixed charge, and the layer was put at the interface by hand. The potentials have no explicit long-range electrostatics. PET-MAD's energies favour large dipoles more than r²SCAN's do, so it probably exaggerates differences between layers. The slab's free faces can set its gap. The melt's height is fixed by an assumed volume for each oxide, which the added thickness mostly repeats.", "note": "This is one small glass. Its step scatters from glass to glass by 0.6 to 1.2 V, depending on the layer, so only the mean of many is a prediction. A state's shares are as the DFT code divides it among the atoms, and another division would give other shares.", "zero_of_the_shifts": "The blank only adds HfO₂ to HfO₂, which should shift nothing, yet its vacuum step lies 0.21 ± 0.05 V from that of the stack with no layer, for an unknown cause. So the zero of these shifts is unsure by about that much, and those from the blank were mostly more negative than the measured ones. This layer's mean shift is negative from the blank and positive from the stack with no layer, so the calculation doesn't show which way it moves a threshold.", "threshold_shift_of_all_cells_V": {"mean": -0.007, "standard_error": 0.067, "cells": 128, "mean_from_the_stack_with_no_layer": 0.206}, "r2SCAN": {"vacuum_step_hafnia_less_silica_eV": -1.311, "slab_gap_eV": 4.207, "highest_filled_state_shares": {"Si": 0.0, "O": 0.94, "Hf": 0.04, "Sc": 0.02}, "lowest_empty_state_shares": {"Si": 0.0, "O": 0.4, "Hf": 0.6, "Sc": 0.01}, "threshold_shift_V": -0.496, "largest_force_left_eV_per_angstrom": 0.108, "dopants": {"Sc": {"effective_coordination_number": 3.73, "oxygen_bond_angstrom": 1.999, "share_of_its_oxygens_on_Si": 0.57, "share_of_its_oxygens_on_Hf": 0.5}}, "Si_O_Si_bridges": 43, "oxygens_on_one_Si": 10, "O_O_bonds": 0}, "structure_from_the_learned_potentials": {"cell_angstrom": [10.5, 10.5, 28.0], "elements": "Si O O Si O O Si O O O O O O O O O O O Si Si O Si O O O O Si Si O O Si O O Si Si O Si O Si Si O O O O Si Si O O O O O O O Si Si O O O Si Si Si O O Si O O O Si O O O Si O Hf Hf O Hf O O O Hf O O Hf O O O O O O Hf Hf Hf O O O O Hf O Hf Hf O O Hf Hf O O Hf O Hf Hf O Hf O Hf O Hf O O O O O Hf O O Hf O O O Hf O O O O O O O O O O O Hf O Hf O Sc Sc O O O O Sc Sc O", "tags": "1101100101110010011011110110010001000101000001111001001000110110100010101112221221122122211212112222111212211222211211112211221211212112212211121111111111", "positions_angstrom": [[3.958, 9.746, 11.643], [3.476, 6.663, 10.005], [6.627, 9.704, 5.594], [9.167, 1.794, 11.936], [8.191, 6.504, 12.023], [6.718, 4.893, 7.788], [4.509, 2.993, 8.501], [5.876, 2.953, 9.378], [7.6, 8.615, 7.886], [10.32, 0.569, 12.123], [5.485, 5.999, 11.677], [6.656, 9.702, 10.272], [5.556, 5.339, 5.45], [1.045, 4.351, 6.111], [3.96, 9.745, 10.027], [8.348, 3.036, 8.451], [1.243, 9.675, 5.725], [7.571, 4.761, 10.349], [1.831, 4.501, 12.429], [0.204, 8.68, 6.501], [7.602, 9.986, 12.991], [6.835, 0.016, 11.663], [2.57, 10.467, 12.134], [0.435, 5.278, 12.572], [4.457, 6.346, 7.57], [7.759, 1.313, 11.223], [3.971, 6.621, 11.554], [7.862, 9.688, 6.671], [9.864, 2.401, 6.414], [1.799, 3.761, 10.93], [4.021, 10.445, 8.61], [7.293, 3.114, 6.003], [2.915, 6.08, 5.477], [0.893, 2.746, 10.059], [3.371, 5.82, 8.633], [4.822, 3.277, 6.921], [7.117, 3.914, 9.031], [9.01, 8.887, 10.056], [1.555, 5.878, 6.367], [6.958, 6.173, 11.064], [3.652, 4.265, 9.05], [3.831, 10.454, 5.49], [1.917, 5.953, 7.948], [3.85, 1.557, 8.7], [6.113, 4.17, 6.449], [1.167, 0.057, 11.302], [6.856, 7.186, 9.818], [1.975, 3.386, 13.596], [5.245, 0.148, 12.117], [1.891, 1.73, 6.343], [5.171, 9.845, 7.629], [1.335, 1.199, 10.154], [8.015, 0.734, 7.159], [0.844, 2.901, 6.848], [1.576, 9.523, 15.441], [9.223, 9.119, 5.993], [2.683, 10.059, 7.775], [0.941, 3.118, 8.461], [10.478, 8.328, 9.608], [7.53, 8.607, 9.486], [2.395, 0.167, 6.288], [3.051, 5.599, 12.402], [8.978, 7.576, 15.142], [8.362, 2.306, 6.98], [0.97, 9.097, 10.65], [4.749, 7.971, 5.571], [0.517, 7.113, 6.11], [4.431, 6.442, 5.956], [10.431, 6.743, 9.861], [0.293, 8.938, 8.108], [9.908, 2.887, 10.865], [5.069, 9.499, 6.03], [0.448, 9.574, 16.69], [6.416, 2.07, 18.39], [9.14, 0.394, 17.184], [3.724, 9.121, 20.73], [4.841, 7.373, 21.019], [6.206, 0.37, 22.491], [2.48, 0.419, 18.183], [3.722, 5.626, 20.731], [4.839, 0.372, 21.016], [2.406, 3.906, 18.799], [5.118, 3.904, 18.923], [7.505, 9.115, 22.12], [3.724, 2.124, 20.729], [5.664, 0.53, 15.263], [8.974, 5.619, 20.731], [6.25, 2.116, 20.533], [8.649, 0.366, 22.542], [7.596, 7.227, 18.608], [9.016, 7.12, 17.03], [2.256, 9.12, 22.124], [1.242, 5.701, 18.4], [3.4, 3.873, 22.543], [8.285, 9.078, 17.249], [2.394, 2.771, 16.576], [8.649, 3.864, 22.54], [4.839, 3.874, 21.017], [8.654, 7.367, 22.548], [7.501, 2.115, 22.117], [4.284, 0.281, 16.595], [2.377, 0.465, 15.275], [0.805, 9.062, 14.142], [2.253, 2.122, 22.119], [3.943, 7.305, 17.265], [0.957, 3.872, 22.493], [8.976, 9.115, 20.73], [1.372, 9.242, 18.485], [5.112, 7.306, 18.924], [10.093, 7.367, 21.022], [10.089, 3.867, 21.017], [1.004, 9.11, 20.54], [7.504, 5.616, 22.12], [7.672, 0.474, 18.645], [6.629, 9.107, 18.453], [3.405, 7.374, 22.55], [1.33, 2.161, 18.368], [5.131, 5.616, 16.913], [4.908, 2.257, 17.007], [5.172, 0.324, 18.721], [6.252, 9.113, 20.535], [6.212, 7.367, 22.493], [3.817, 4.004, 17.338], [2.458, 7.522, 18.638], [6.207, 3.87, 22.491], [2.253, 5.622, 22.123], [7.639, 3.76, 18.708], [1.0, 2.116, 20.535], [7.868, 5.41, 16.824], [9.059, 3.809, 17.288], [6.252, 5.617, 20.535], [10.422, 7.444, 18.708], [1.002, 5.616, 20.537], [10.354, 3.772, 18.872], [10.458, 2.16, 16.752], [3.4, 0.373, 22.541], [8.973, 2.114, 20.727], [10.37, 5.457, 16.953], [0.962, 7.366, 22.498], [0.958, 0.372, 22.492], [7.86, 2.116, 16.662], [6.514, 5.548, 18.425], [2.791, 8.728, 16.223], [10.09, 0.366, 21.017], [2.649, 5.69, 16.913], [9.287, 8.986, 13.94], [7.443, 1.098, 14.554], [5.244, 8.944, 16.951], [8.748, 2.322, 13.387], [4.003, 8.171, 12.095], [10.446, 0.4, 18.867], [1.387, 2.235, 15.033], [9.677, 5.478, 11.171], [8.972, 0.079, 15.174]]}, "structure_after_r2SCAN": {"cell_angstrom": [10.5, 10.5, 28.0], "elements": "Si O O Si O O Si O O O O O O O O O O O Si Si O Si O O O O Si Si O O Si O O Si Si O Si O Si Si O O O O Si Si O O O O O O O Si Si O O O Si Si Si O O Si O O O Si O O O Si O Hf Hf O Hf O O O Hf O O Hf O O O O O O Hf Hf Hf O O O O Hf O Hf Hf O O Hf Hf O O Hf O Hf Hf O Hf O Hf O Hf O O O O O Hf O O Hf O O O Hf O O O O O O O O O O O Hf O Hf O Sc Sc O O O O Sc Sc O", "tags": "1101100101110010011011110110010001000101000001111001001000110110100010101112221221122122211212112222111212211222211211112211221211212112212211121111111111", "positions_angstrom": [[4.03, 9.784, 11.626], [3.512, 6.68, 9.995], [6.627, 9.704, 5.594], [9.216, 1.837, 11.866], [8.243, 6.501, 12.01], [6.718, 4.893, 7.788], [4.509, 2.993, 8.501], [5.875, 2.959, 9.38], [7.6, 8.615, 7.886], [10.382, 0.632, 12.095], [5.522, 6.013, 11.675], [6.691, 9.743, 10.206], [5.556, 5.339, 5.45], [1.045, 4.351, 6.111], [3.979, 9.734, 10.015], [8.348, 3.036, 8.451], [1.243, 9.675, 5.725], [7.581, 4.762, 10.341], [1.856, 4.605, 12.398], [0.204, 8.68, 6.501], [7.718, 9.992, 12.868], [6.901, 0.048, 11.594], [2.656, 10.525, 12.114], [0.466, 5.37, 12.63], [4.457, 6.346, 7.57], [7.821, 1.349, 11.144], [4.023, 6.667, 11.538], [7.862, 9.688, 6.671], [9.864, 2.401, 6.414], [1.742, 3.974, 10.852], [4.021, 10.445, 8.61], [7.293, 3.114, 6.003], [2.915, 6.08, 5.477], [0.933, 2.828, 10.054], [3.371, 5.82, 8.633], [4.822, 3.277, 6.921], [7.117, 3.914, 9.031], [9.037, 8.889, 10.065], [1.555, 5.878, 6.367], [7.002, 6.172, 11.068], [3.652, 4.265, 9.05], [3.831, 10.454, 5.49], [1.917, 5.953, 7.948], [3.85, 1.557, 8.7], [6.113, 4.17, 6.449], [1.247, 0.124, 11.298], [6.889, 7.198, 9.836], [2.047, 3.388, 13.433], [5.32, 0.191, 12.055], [1.891, 1.73, 6.343], [5.171, 9.845, 7.629], [1.453, 1.316, 10.212], [8.015, 0.734, 7.159], [0.844, 2.901, 6.848], [1.817, 9.447, 15.16], [9.223, 9.119, 5.993], [2.683, 10.059, 7.775], [0.941, 3.118, 8.461], [10.515, 8.36, 9.621], [7.56, 8.61, 9.482], [2.395, 0.167, 6.288], [3.083, 5.685, 12.409], [9.242, 7.572, 14.875], [8.362, 2.306, 6.98], [1.006, 9.187, 10.619], [4.749, 7.971, 5.571], [0.517, 7.113, 6.11], [4.431, 6.442, 5.956], [10.509, 6.783, 9.903], [0.293, 8.938, 8.108], [9.943, 2.936, 10.825], [5.069, 9.499, 6.03], [0.703, 9.517, 16.419], [6.712, 2.042, 18.124], [9.422, 0.337, 16.936], [4.047, 9.092, 20.446], [5.165, 7.344, 20.735], [6.53, 0.341, 22.208], [2.763, 0.365, 17.905], [4.046, 5.597, 20.447], [5.162, 0.343, 20.732], [2.714, 3.862, 18.535], [5.428, 3.888, 18.641], [7.828, 9.086, 21.836], [4.047, 2.095, 20.445], [5.856, 0.52, 15.016], [9.298, 5.59, 20.447], [6.574, 2.087, 20.249], [8.972, 0.337, 22.258], [7.897, 7.195, 18.325], [9.299, 7.087, 16.74], [2.58, 9.091, 21.84], [1.534, 5.657, 18.114], [3.723, 3.844, 22.259], [8.536, 9.044, 16.96], [2.677, 2.705, 16.322], [8.972, 3.835, 22.257], [5.162, 3.845, 20.733], [8.977, 7.338, 22.264], [7.825, 2.086, 21.834], [4.515, 0.259, 16.366], [2.632, 0.386, 15.052], [1.015, 9.059, 13.853], [2.577, 2.093, 21.835], [4.224, 7.258, 16.965], [1.281, 3.843, 22.209], [9.299, 9.086, 20.446], [1.66, 9.174, 18.207], [5.416, 7.266, 18.628], [10.416, 7.338, 20.738], [10.412, 3.838, 20.734], [1.328, 9.082, 20.256], [7.828, 5.587, 21.836], [7.953, 0.435, 18.377], [6.898, 9.067, 18.171], [3.729, 7.345, 22.266], [1.626, 2.126, 18.101], [5.413, 5.578, 16.623], [5.181, 2.222, 16.779], [5.463, 0.3, 18.47], [6.576, 9.084, 20.252], [6.535, 7.338, 22.209], [4.108, 3.966, 17.072], [2.768, 7.478, 18.366], [6.531, 3.841, 22.207], [2.577, 5.593, 21.839], [7.951, 3.737, 18.431], [1.324, 2.087, 20.251], [8.15, 5.377, 16.533], [9.339, 3.788, 17.005], [6.575, 5.588, 20.251], [10.725, 7.423, 18.419], [1.325, 5.587, 20.253], [10.664, 3.742, 18.576], [10.732, 2.109, 16.482], [3.723, 0.344, 22.258], [9.297, 2.086, 20.443], [10.653, 5.426, 16.675], [1.286, 7.338, 22.214], [1.282, 0.343, 22.208], [8.116, 2.078, 16.408], [6.805, 5.525, 18.131], [3.006, 8.602, 15.911], [10.413, 0.337, 20.734], [2.92, 5.635, 16.641], [9.48, 9.015, 13.694], [7.639, 1.143, 14.445], [5.47, 8.931, 16.697], [8.798, 2.419, 13.287], [4.084, 8.213, 12.088], [10.749, 0.361, 18.595], [1.606, 2.136, 14.84], [9.742, 5.488, 11.186], [9.235, 0.101, 14.929]]}, "run_times": ["melt and quench of 2 cells with the learned potential PET-MAD, 64 runs (154 atoms): 1,883 to 4,346 s each on 4 vCPUs (AMD EPYC, Intel Xeon).", "r²SCAN relaxation, 128 runs (154 atoms): 101 to 874 s each on 16 vCPUs (AMD EPYC, Intel Xeon).", "HSE06 single point, 4 runs (154 atoms): 328 to 434 s each on 16 vCPUs (AMD EPYC)."]}